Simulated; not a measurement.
{"formula": "Ca2CrRuO6", "space_group": "P2_1/c", "property": "magnetic ground state among collinear orders", "method": {"name": "r²SCAN+U (U = 1 eV on Cr)", "program": "dft", "known_error": "On oxides and halides with a U in our tests, it told rightly whether a magnet has a net moment or is an antiferromagnet in 158 of 184, missed measured ordered moments by 0.3 μB on average, and gave an order to 10 of 11 that really have none. Its competing phases and elements may have used any of our builds. Put on one zero, their energies agreed within 0.13 meV per atom in nine of ten, but about one magnetic run in fifty ended in another state."}, "notes": ["The moments are spins alone, and a site's is that within a sphere whose radius is about 0.4 of its atom's shortest bond. That holds only a third to three quarters of a 4d or 5d ion's spin.", "A label such as O1 counts that element's sites, in the structure's order."], "caution": "Some of these results are doubtful; see the notes after them.", "structure": {"cell": {"a": 5.335, "b": 5.446, "c": 9.281, "beta": 125.05}, "sites": [["Ca", "4e", 0.2384, 0.0493, 0.7493], ["Cr", "2a", 0, 0, 0], ["Ru", "2d", 0.5, 0, 0.5], ["O", "4e", 0.1632, 0.2055, 0.4578], ["O", "4e", 0.2534, 0.7079, 0.4567], ["O", "4e", 0.3333, 0.0201, 0.2508]], "relaxed_in": "r²SCAN+U (U = 1 eV on Cr)", "starting_structure": "a calculated one from the Alexandria database"}, "values": {"magnetic_order": "ferrimagnetic", "kind_of_order_is_decided_in_this_method": true, "net_moment_μB_per_formula_unit": 0.0, "site_moments_μB": {"Cr": 2.27, "Ru": -1.47, "O1": -0.11, "O2": -0.12, "O3": -0.11}, "list_of_orders": [{"order": "the ground state's order (spins opposed in all of the Cr–Ru pairs at 3.81 Å, all at 3.83 Å and none of the Cr–Cr pairs at 5.34 Å)", "energy_meV_per_magnetic_atom": -142}, {"order": "spins opposed in half of the Cr–Ru pairs at 3.81 Å, all at 3.83 Å and none of the Cr–Cr pairs at 5.34 Å", "energy_meV_per_magnetic_atom": -126}, {"order": "spins opposed in none of the Cr–Ru pairs at 3.81 Å, all at 3.83 Å and none of the Cr–Cr pairs at 5.34 Å", "energy_meV_per_magnetic_atom": -111}, {"order": "parallel spins", "energy_meV_per_magnetic_atom": 0}]}, "ground_state": {"method": "r²SCAN+U", "program": "dft", "energy_above_hull_meV_per_atom": 0}, "notes_on_the_results": {"notes": ["By their coarse meshes of k-points, the list's energies can be several meV off.", "Spins are opposed in all of the Cr–Ru pairs at 3.81 Å and in none of the Cr–Cr pairs at 5.33 Å. The pairs that O bridges at over 140° are Cr–O–Ru at 3.81 Å (152 to 153°), all opposed.", "This is the lowest state found from 21 collinear starts. The list's distances and energies, per Cr or Ru atom, are from rougher runs with fewer k-points, on the structure relaxed from parallel spins. With the two compared states relaxed and with the full k-points, this state lies 157 meV per Cr or Ru atom below parallel spins. The list leaves out further states, from −109 up.", "The crystal has moments on Ru, which has no U, and in our tests on such compounds the gap in r²SCAN+U was typically a third of HSE06's.", "The ground state leaves out spin–orbit coupling, which is strong on Ru, and can change or remove the moments, and with them the order and any gap."]}}